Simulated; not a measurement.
{"formula": "HgCd7Te8", "space_group": "F-43m", "property": "band gap", "method": {"name": "HSE06, without phonons or spin–orbit coupling, but for the values that name the coupling", "program": "dft", "known_error": "In our tests on 150 semiconductors to which it gave 1 to 4 eV, HSE06 missed the measured gap by 0.3 eV on average, and was up to about 1 eV too narrow in ionic ones."}, "notes": ["Whether the gap is direct is left open, since the calculated cell is nearly 8 copies of a smaller one, whose bands it folds together.", "The change that spin–orbit coupling makes to the gap is from HSE06 made self-consistent with it.", "In our tests on 16 gaps under 4 eV, HSE06 with the coupling was 0.2 eV narrower than measured on average, and it can be 1 eV narrower in an ionic crystal."], "caution": "The crystal's structure or ground state is in some doubt; see the notes after the results.", "values": {"band_gap_eV": 1.28, "gap_type": null, "least_direct_gap_eV": null, "band_gap_with_spin_orbit_eV": 0.98}, "structure": {"cell": {"a": 13.037}, "sites": [["Hg", "4a", 0, 0, 0], ["Cd", "4b", 0.5, 0.5, 0.5], ["Cd", "24g", 0.0003, 0.25, 0.25], ["Te", "16e", 0.375, 0.375, 0.375], ["Te", "16e", 0.8747, 0.8747, 0.8747]], "relaxed_in": "r²SCAN+rVV10", "starting_structure": "an ordered model of a disordered alloy, made by putting other elements into a structure from the Materials Project or the Crystallography Open Database and relaxing it with the learned potential PET-OMat"}, "ground_state": {"method": "r²SCAN+rVV10", "program": "dft", "energy_above_hull_meV_per_atom": 2, "band_gap_eV": 0.86, "band_gap_with_spin_orbit_eV": 0.61, "magnetic_order": "none"}, "notes_on_the_results": {"notes": ["The remaining notes are on the crystal's structure and ground state.", "The ground state's band edges weren't searched for again with spin–orbit coupling, so its gap with that may be too wide."]}, "run_times": {"this_property": ["HSE06 single point with band energies (16 atoms, 3×3×3 k-mesh, bands at 1 k-point): 33 s on 16 vCPUs (AMD EPYC).", "HSE06 single point (16 atoms, 2×2×2 k-mesh): 14 s on 16 vCPUs (AMD EPYC).", "HSE06+SOC single point (16 atoms, 2×2×2 k-mesh): 44 s on 32 vCPUs (AMD EPYC).", "Together these used 36 vCPU-minutes."]}}